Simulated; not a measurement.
{"film": "RhAl", "face": "RhAl(110)", "precursor": "RhH(PF3)4", "co_reactants": ["Al(CH3)3", "H2"], "about": "A calculated cycle of thermal atomic layer deposition (ALD), in growth on one face of the film itself, so it says nothing of nucleation on another material. Its values are calculated, and use a measurement only where they say so. The precursor and the process may never have been tried, and volatility wasn't calculated. * marks an adsorbed species, (g) a gas and (s) a solid. Formulas show which atoms are joined, and no multiple bonds.", "caveat": "In rev-vdW-DF2's tests of this slab with Cl, CO and an adatom, a finer k-mesh than the energies' moved an energy of adsorption by up to 0.04 eV (2.3%), a wider cell (where the site was the same) by 0.009 eV (0.5%), and more held layers by 0.06 eV (3.7%), where the percentages are of those energies' mean size.", "series": ["Thermal ALD on RhAl(110) with Al(CH3)3 and then H2, in which the metal's precursor changes", "Thermal ALD on RhAl(110) from RhH(PF3)4, in which the co-reactant changes", "Thermal ALD from RhH(PF3)4 and Al(CH3)3 and then H2, in which the film or its face changes"], "conditions": "RhH(PF3)4 at 10 Pa for 2 s, then Al(CH3)3 at 100 Pa for 10 s, then H2 at 100 Pa for 10 s, each followed by 5 s in vacuum. Single Al(CH3)3 units are in equilibrium with larger molecules, which are taken to land as such units with no barrier.", "method": {"slab": "The slab was cut from the crystal at rev-vdW-DF2's lattice (a = 2.990 Å), and is 6.4 Å thick, with its lowest 50% of atoms held and Al and Rh outermost. In rev-vdW-DF2 it had the lowest surface energy of 8 endings of 5 low-index faces that aren't polar, each in its smallest cell, at chemical potentials midway between those of the film's equilibria with its two neighbouring solids.", "dft": "Plane-wave PAW DFT in our DFT code. Each adsorbed fragment and each step was calculated alone on a slab about 11 to 14 Å wide. Learned potentials proposed poses and paths, and rev-vdW-DF2 gave the structures and the adsorbates' harmonic vibrations. r²SCAN+rVV10, optB88-vdW and RPBE are single points on those. optB88-vdW is close kin to rev-vdW-DF2, so their agreement shows little. RPBE has no dispersion, and can leave a molecule unbound on those structures, which acts as a false barrier to its landing, so its kinetics means little for bulky precursors.", "network": "The steps were listed by rule: the loss of each ligand, the scissions of small fragments, chosen transfers of H and of ligands, and the ways to volatile products. A step outside that list may be faster. A metal complex or silane that any of our cycles doses is taken only in the pose in which it lands, even where a step makes it on the face. Some have a form that is lower by 0.2 to about 2 eV, so such a step can be far too slow. No step here joins C* to C2*, which can matter. The co-reactant by itself runs on all this cycle's steps, which depend on the precursor's ligands, so its own deposit, and whether growth counts as self-limited, can differ greatly between cycles on one face.", "rates": "Harmonic transition-state theory, on the adsorbates' own modes less a saddle's lowest, with those under 50 cm⁻¹ raised to that, and ideal gases with their full entropy. There's no tunnelling, and equivalent paths count once. Diffusion and a molecule's landing in its adsorbed state are assumed to have no barrier. An atom joins or leaves a solid, with no barrier, as a bare adatom. On a flat face a lone one usually lies well above the solid, so the last ligand may leave more easily at a real step or island. A metal atom can also do so with one of the face's O, as at a kink, and in a further run with one halogen. Either can give etching, which may or may not be real. Where DFT's layers of a compound film's own elements, or of Al or Zn, gather into islands, atoms also pass straight between those and the solids, which can speed etching as well as growth, though a step's values are a lone adatom's. Other atoms first have to leave theirs.", "simulation": "Our own mean-field rate equations, with 15 sites a nm² and nothing fitted to measurements, ran from the clean face for up to 100 cycles. Residues can go on building up for thousands, so even a growth that isn't marked as still changing may later fall, or stop. By-products never return, one with a metal, Si or B but no C or H leaves no faster than its vapour pressure in that functional allows (where it isn't also a reactant, and the calculated solids and 100 Pa of O2 can make it up; RPBE's is often many powers of ten above the others', and can give false etching), and the face keeps its structure. In a cycle, residues stay on top and block the face, and a solid that their chemical potentials favour is only noted. The precursor was also run by itself, on the steps that all its cycles on this face share, and once more with its metal's carbides, nitrides, oxides and phosphides free to grow and one atomic layer of the film within reach. Any carbon of its own can also become graphite, with no barrier, in a third such run, and in no other. In those three its own O, and its N except on a nitride, are crowded as its other fragments are. No other solid has a surface of its own, so the model can miss the growth of an oxide that ends a real window. The cycles ended sooner only where they repeated exactly, or were very slow to integrate. Any others are marked as still changing if their deposit varied by over 5% plus 0.005 atoms a nm² in the last 30, unless they swing. A swing's mean can depend on the time steps. The metal and each calculated compound of the film's two elements can grow, with no barrier to nucleation or to mixing, though a bare metal atom reaches a compound only through its pure solid, and one atomic layer of the earlier film can react in each cycle, or in the whole of a reactant's run by itself. Many windows rest on that depth. Bare foreign adatoms that are under 1e-20 a site name no solid, unless the face also holds islands of them, or bare carbon chains.", "crowding": "A fragment's binding weakens as in DFT's layers of it, or of one with the same two or more atoms other than H, and steeply beyond the densest, which a small cell can make too sharp for a large ligand. Any other, and NH3, is raised by the layer's spreading pressure times its van der Waals footprint, and if it's volatile by at most its binding. Any attraction in DFT's layers is left out, unless single atoms gather into islands. A gas with a calculated vapour pressure counts as volatile above 1e-4 Pa, a sharp switch that can itself start or stop the growth. Only this cycle's own layers lend their curves, so another cycle on this face may crowd the same fragment differently. A molecule that may lie on top of the layer takes almost no room, so one that evaporates slowly can pile up past a layer. A metal complex's saddle is raised as its reactants are, and any other by the mean of its two sides. There are no hydrogen bonds between unlike species, so NH3 and H2O are hindered too much. In 5678 of our rev-vdW-DF2 calculations of a fragment or a saddle in a layer of another, made after this rule was chosen, the mean rise was 0.52 eV, and 0.80 eV by this rule, whose mean error was 0.50 eV (77% of the rises' mean size). 40% of those layers were of O, CO, Cl or F, and 75% on pure metals. A full layer can jam, since a step's products need their whole size in it, which can give a false lack of growth. Growth can be very sensitive to those sizes: making one residue 7% smaller cut one cycle's a hundredfold, and giving fragments that differ only in H their own sizes, in place of one, moved some onsets by over 200 K, in several functionals alike. The model also assumes that H crowds only H, that bare metal atoms crowd only each other, that a co-reactant's own O, N, halogen, Si, B, Al or Zn species crowd only each other (but for O beside a halide or oxide precursor), and that all the rest crowd each other. In DFT's layers those groups do crowd each other. The assumption stands in for a real layer's defects and for reactions on top of it, so the groups' amounts can add up to more than a real face holds. One further run has a single group."}, "checks_against_measurements": ["This model missed our pass mark against published processes (70% of each outcome right, and temperatures within 50 K, better than guessing their median and 75% in order). So did an earlier version, whose cases guided its changes. It ran at its own doses, on flat faces, and is fitted to no case, but wasn't built blind to any. Growth counted, self-limited or not, at any temperature that the paper tried, unless one foreign solid stayed favoured. The figures are rev-vdW-DF2's. Its new cases are too few for a pass. Of 6 processes that grew the metal, it grew it in 3, but all of those are just old cases with one more dose. In 6 that grew an oxide or a nitride, it grew no metal, but nothing else either. For 7 precursors, its temperatures of decomposition were a mean 219 K from the published ones (42% of the absolute temperature; +162 K with its sign), or 120 K (23%; +40 K) if their carbon can become graphite, against 85 K for guessing their median. Many of the published ones are only upper bounds, and one is disputed. On the old cases, which are no test of the changes, it grew the metal in 19 of the 24 that did (RPBE in 4, and rev-vdW-DF2 in 2 if every adsorbate crowds every other), and wrongly in 3 of the 11 that didn't. It was off by 78 K (16%; +58 K) in 18 lowest reported temperatures of growth, against 47 K for guessing, and by 267 K (50%; +255 K) in 8 of decomposition, or 126 K (24%; +37 K) with graphite, against 86 K. Temperatures outside 50 to 650 °C count as those ends, and without graphite 9 of the 15 precursors didn't decompose below 650 °C. Most of the processes that grew the metal burn the ligands of Ru, Rh or Ir, and none confirms the model's growth from a chloride, or of a silicide or an aluminide.", "Against the tabulated enthalpies of 26 whole reactions of 12 precursors (halides, carbonyls and RuO₄), for each molecule of precursor, the mean absolute error was 1.57 eV (47% of the mean size) in rev-vdW-DF2, 1.59 (47%) in r²SCAN+rVV10, 1.94 (57%) in optB88-vdW and 1.76 (52%) in RPBE. Every one was too far uphill in every method, so the methods' spread doesn't show this error. VASP repeated three of them in all but RPBE, and was a further 0.05 to 0.36 eV uphill (2% to 13% of the error). In rev-vdW-DF2, 93 differences between them of over 0.3 eV (5.1 on average) were 15% off, and 95% had the right sign. So rev-vdW-DF2 missed our pass mark (0.5 eV and 15%). For 3 that burn two precursors' ligands, the mean absolute error was 5.53 eV (8.9% of the mean size) in rev-vdW-DF2, 4.46 (7.1%) in r²SCAN+rVV10, 5.67 (9.1%) in optB88-vdW and 4.88 (7.8%) in RPBE. So rev-vdW-DF2 missed our pass mark (the same).", "Against 15 barriers of small molecules on Ru, Rh, Ir and NiAl, derived from measurements (three are those of functionals that match molecular beams, one of them RPBE), the mean absolute error was 0.41 eV (46% of the mean size) in rev-vdW-DF2, 0.50 (55%) in r²SCAN+rVV10, 0.35 (39%) in optB88-vdW and 0.16 (18%) in RPBE. On average rev-vdW-DF2 put the 7 from the gas 0.56 eV (77%) too low, the 5 splittings on the surface 0.29 eV (31%) too low and the 3 recombinations 0.28 eV (22%) too high. In rev-vdW-DF2, 29 differences between them of over 0.2 eV (0.87 on average) were 58% off, and 86% had the right sign. So rev-vdW-DF2 missed our pass mark (0.2 eV and 25%, with differences under 50% off and 85% right in sign). RPBE met it. Trends between faces are barely tested. No measured case had a halogen, a precursor or a large ligand, or was on Mo or a silicide.", "Against 9 binding energies of H, O and small molecules on Ru, Rh and Ir, derived from measurements, the mean absolute error was 0.33 eV (29% of the mean size) in rev-vdW-DF2, 0.49 (43%) in r²SCAN+rVV10, 0.33 (29%) in optB88-vdW and 0.29 (25%) in RPBE. In rev-vdW-DF2, all of them were too strong. RPBE's error is mostly that of NH₃ and two alkanes, which it binds too weakly or not at all. In rev-vdW-DF2, 7 differences between them of over 0.2 eV (0.61 on average) were 25% off, and 100% had the right sign. So rev-vdW-DF2 missed our pass mark (0.2 eV and 25%, with differences under 50% off and 85% right in sign). Trends between faces are barely tested. No measured case had a halogen, a precursor or a large ligand, or was on Mo or a compound."], "this_network": {"fragments": 57, "steps": {"with a saddle": 73, "with no saddle on their lowest proposed path": 2, "with an estimated top": 4, "dropped, since a fragment of theirs falls apart by itself": 1}, "layers": 13}, "how_steps_are_given": "Each functional's list is the reaction energy and the barrier (electronic, in eV), and log10 of the rate constant per second at 200, 300 and 400 °C. All are for the bare face, and count from reactants that lie apart, so crowding changes them. A rate is the constant times each reactant's coverage, and a landing's is for one site at its dose's pressure. The bonds and the prefactor are rev-vdW-DF2's, and the prefactor goes with the electronic barrier at 300 °C. The lists of fastest steps rank only scissions, chosen transfers and desorption, and not additions or most other reverse steps, which may be faster.", "cycle": {"simulation": "rev-vdW-DF2's at 400 °C", "outcome": "the cycles deposit an excess of the co-reactant's metal, with solid C favoured; the co-reactant by itself, from the clean face, goes on depositing its own metal", "route": "A closed route for one unit of film, which doesn't run at any useful rate. It's pieced together from the commonest steps in any of that simulation's cycles, with a preference for taking up a co-reactant and for ordinary by-products.", "net": {"reaction": "RhH(PF3)4(g) + Al(CH3)3(g) + H2(g) → RhAl(s) + 4 PF3(g) + 3 CH4(g)", "electronic energy, and free energy at 200, 300 and 400 °C with each gas at 1 bar, in eV": {"rev-vdW-DF2": [-2.26, -4.79, -5.31, -5.82], "r²SCAN+rVV10": [-1.71, -4.24, -4.76, -5.26], "optB88-vdW": [-2.13, -4.66, -5.18, -5.69], "RPBE": [-2.69, -5.22, -5.74, -6.24]}, "agreement": "The functionals agree on the sign at 300 °C, where they differ by up to 0.98 eV, or 19% of its mean size.", "by_other_methods": {"about": "Enthalpy at 298 K, partly from measurement. The gases and the solid's free atoms are in each method, in Gaussians, with rev-vdW-DF2's vibrations. The atoms condense by their elements' measured enthalpies of sublimation (CRC Handbook, 2000), and a compound forms from its elements in rev-vdW-DF2. It has no spin–orbit coupling, whose lowering of a heavy atom would put deposition further downhill. No rate or simulation uses it. Against the tabulated enthalpies of 12 reductions of gaseous halides and oxides by H₂, the mean absolute error was 0.46 eV (20% of the mean size) in ωB97M-V, 0.55 (23%) in ωB97M(2) and 0.35 (15%) in CCSD(T). So ωB97M-V missed our pass mark (0.5 eV and 15%). On the 26 reactions by which the slabs' methods were checked, the mean absolute error was 0.72 eV (21% of the mean size) in ωB97M-V, 0.85 (25%) in ωB97M(2) and 0.32 (9.4%) in CCSD(T). On the 3 that burn ligands, the mean absolute error was 1.68 eV (2.7% of the mean size) in ωB97M-V, 1.68 (2.7%) in ωB97M(2) and 0.32 (2.1%) in CCSD(T) (on the 1 that gave a value). No scored case had Rh or Ir.", "enthalpy_at_25_°C_eV": {"CCSD(T)": -2.0, "ωB97M-V": -2.3, "ωB97M(2)": -1.75}}}, "doses": [{"dose": "RhH(PF3)4", "sum": "RhH(PF3)4(g) + Al* → RhAl(s) + 4 PF3(g) + 1/2 H2(g)", "steps": [{"step": "RhH(PF3)4(g) → RhH(PF3)4*", "rev-vdW-DF2": [-0.58, 0.0, 3.6, 3.5, 3.0], "r²SCAN+rVV10": [-0.72, 0.0, 3.6, 3.5, 3.5], "optB88-vdW": [-0.78, 0.0, 3.6, 3.5, 3.5], "RPBE": [0.34, 0.34, -5.3, -4.5, -3.8]}, {"step": "RhH(PF3)4* → Rh(PF3)4* + H*", "note": "In DFT further bonds parted beyond its top.", "rev-vdW-DF2": [-1.43, 0.23, 10.8, 11.1, 11.3], "r²SCAN+rVV10": [-1.75, 0.07, 12.5, 12.5, 12.5], "optB88-vdW": [-1.25, 0.27, 10.4, 10.8, 11.1], "RPBE": [-0.11, 0.84, 4.3, 5.7, 6.8], "bonds_at_the_saddle": "Rh–H 2.16 Å", "log10_prefactor": 13.1}, {"step": "Rh(PF3)4* → Rh(PF3)3* + PF3*", "rev-vdW-DF2": [-1.86, 0.06, 11.0, 11.2, 11.3], "r²SCAN+rVV10": [-2.03, 0.0, 11.8, 11.8, 11.8], "optB88-vdW": [-1.87, 0.01, 11.6, 11.7, 11.7], "RPBE": [-2.27, 0.0, 12.7, 12.5, 12.4], "bonds_at_the_saddle": "Rh–P 3.00 Å", "log10_prefactor": 11.7}, {"step": "Rh(PF3)3* → Rh(PF3)2* + PF3*", "rev-vdW-DF2": [-0.77, 0.57, 6.3, 7.4, 8.1], "r²SCAN+rVV10": [-0.8, 0.67, 5.3, 6.5, 7.4], "optB88-vdW": [-0.73, 0.57, 6.3, 7.3, 8.1], "RPBE": [-0.85, 0.62, 5.8, 7.0, 7.8], "bonds_at_the_saddle": "Rh–P 2.35 Å", "log10_prefactor": 12.4}, {"step": "Rh(PF3)2* → Rh(PF3)* + PF3*", "rev-vdW-DF2": [0.05, 0.62, 6.0, 7.1, 7.9], "r²SCAN+rVV10": [-0.02, 0.59, 6.3, 7.3, 8.1], "optB88-vdW": [0.08, 0.68, 5.3, 6.6, 7.4], "RPBE": [-0.01, 0.83, 3.8, 5.3, 6.3], "bonds_at_the_saddle": "Rh–P 2.85 Å", "log10_prefactor": 12.5}, {"step": "Rh(PF3)* → Rh* + PF3*", "rev-vdW-DF2": [0.05, 1.03, 1.5, 3.4, 4.7], "r²SCAN+rVV10": [-0.01, 0.97, 2.1, 3.9, 5.1], "optB88-vdW": [0.07, 1.04, 1.3, 3.2, 4.6], "RPBE": [0.07, 1.08, 0.8, 2.9, 4.3], "bonds_at_the_saddle": "Rh–P 3.48 Å", "log10_prefactor": 12.4}, {"step": "PF3* → PF3(g)", "times": "4", "rev-vdW-DF2": [1.74, 1.74, -1.0, 2.0, 4.1], "r²SCAN+rVV10": [2.14, 2.14, -5.3, -1.6, 1.1], "optB88-vdW": [1.7, 1.7, -0.6, 2.3, 4.4], "RPBE": [1.19, 1.19, 4.8, 6.8, 8.2], "log10_prefactor": 17.3}, {"step": "2 H* → H2*", "times": "1/2", "rev-vdW-DF2": [0.47, 0.48, 7.8, 8.9, 9.7], "r²SCAN+rVV10": [0.49, 0.49, 7.6, 8.8, 9.6], "optB88-vdW": [0.45, 0.48, 8.0, 9.1, 9.9], "RPBE": [0.43, 0.45, 8.3, 9.3, 10.0], "bonds_at_the_saddle": "H–H 1.18 Å", "log10_prefactor": 13.2}, {"step": "H2* → H2(g)", "times": "1/2", "rev-vdW-DF2": [0.52, 0.52, 9.4, 10.3, 10.9], "r²SCAN+rVV10": [0.71, 0.71, 7.3, 8.5, 9.4], "optB88-vdW": [0.41, 0.41, 10.5, 11.2, 11.6], "RPBE": [0.3, 0.3, 11.7, 12.1, 12.5], "log10_prefactor": 14.8}, {"step": "Rh* → Rh(s)", "reaction_energy_eV": {"rev-vdW-DF2": -1.04, "r²SCAN+rVV10": -1.07, "optB88-vdW": -0.93, "RPBE": -0.76}}, {"step": "Rh(s) + Al* → RhAl(s)", "reaction_energy_eV": {"rev-vdW-DF2": -1.54, "r²SCAN+rVV10": -1.76, "optB88-vdW": -1.51, "RPBE": -1.76}}]}, {"dose": "Al(CH3)3", "sum": "Al(CH3)3(g) + 2 Al* → 3 Al(CH3)*", "steps": [{"step": "Al(CH3)3(g) → Al(CH3)3*", "rev-vdW-DF2": [-1.47, 0.0, 5.0, 4.9, 4.9], "r²SCAN+rVV10": [-1.67, 0.0, 5.0, 4.9, 4.9], "optB88-vdW": [-1.43, 0.0, 5.0, 4.9, 4.9], "RPBE": [-0.42, 0.0, 3.9, 3.4, 3.0]}, {"step": "Al(CH3)3* → Al(CH3)2* + CH3*", "rev-vdW-DF2": [-0.13, 0.0, 13.0, 13.1, 13.1], "r²SCAN+rVV10": [-0.29, 0.0, 13.0, 13.1, 13.1], "optB88-vdW": [-0.01, 0.03, 12.8, 12.8, 12.8], "RPBE": [-0.05, 0.02, 12.9, 12.9, 12.9], "bonds_at_the_saddle": "Al–C 3.10 Å", "log10_prefactor": 13.1}, {"step": "Al(CH3)2* → Al(CH3)* + CH3*", "rev-vdW-DF2": [-0.3, 10.3, 10.7, 11.0], "r²SCAN+rVV10": [-0.35, 0.29, 9.8, 10.3, 10.7], "optB88-vdW": [0.2, 10.8, 11.2, 11.4], "RPBE": [-0.24, 10.3, 10.7, 11.0], "bonds_at_the_saddle": "Al–C 2.70 Å", "log10_prefactor": 12.9}, {"step": "Al* + CH3* → Al(CH3)*", "times": "2", "rev-vdW-DF2": [-0.88, 0.58, 7.4, 8.5, 9.2], "r²SCAN+rVV10": [-0.9, 0.68, 6.3, 7.6, 8.5], "optB88-vdW": [-0.97, 0.5, 8.2, 9.2, 9.8], "RPBE": [-1.29, 0.5, 8.3, 9.2, 9.8], "bonds_at_the_saddle": "Al–C 2.71 Å", "log10_prefactor": 13.6}]}, {"dose": "H2", "sum": "3 Al(CH3)* + 3/2 H2(g) → 3 Al* + 3 CH4(g)", "steps": [{"step": "H2(g) → H2*", "times": "3/2", "rev-vdW-DF2": [-0.52, 0.0, 5.8, 5.7, 5.7], "r²SCAN+rVV10": [-0.71, 0.0, 5.8, 5.7, 5.7], "optB88-vdW": [-0.41, 0.0, 5.8, 5.7, 5.7], "RPBE": [-0.3, 0.0, 5.8, 5.7, 5.7]}, {"step": "Al(CH3)* → Al* + CH3*", "times": "3", "rev-vdW-DF2": [0.88, 1.46, -3.0, -0.4, 1.5], "r²SCAN+rVV10": [0.9, 1.58, -4.3, -1.4, 0.6], "optB88-vdW": [0.97, 1.47, -3.1, -0.4, 1.4], "RPBE": [1.29, 1.79, -6.5, -3.2, -0.9], "bonds_at_the_saddle": "Al–C 2.71 Å", "log10_prefactor": 12.5}, {"step": "H2* → 2 H*", "times": "3/2", "rev-vdW-DF2": [-0.47, 0.01, 13.0, 13.1, 13.1], "r²SCAN+rVV10": [-0.49, 0.0, 13.0, 13.1, 13.1], "optB88-vdW": [-0.45, 0.03, 13.0, 13.1, 13.1], "RPBE": [-0.43, 0.02, 13.0, 13.1, 13.1], "bonds_at_the_saddle": "H–H 1.18 Å", "log10_prefactor": 13.2}, {"step": "CH3* + H* → CH4*", "times": "3", "rev-vdW-DF2": [-0.16, 0.65, 6.6, 7.9, 8.8], "r²SCAN+rVV10": [0.01, 0.78, 5.1, 6.7, 7.8], "optB88-vdW": [-0.31, 0.62, 6.9, 8.2, 9.1], "RPBE": [-0.58, 0.51, 8.0, 9.1, 9.8], "bonds_at_the_saddle": "C–H 1.60 Å", "log10_prefactor": 13.6}, {"step": "CH4* → CH4(g)", "times": "3", "rev-vdW-DF2": [0.12, 0.12, 11.4, 11.4, 11.4], "r²SCAN+rVV10": [0.15, 0.15, 11.1, 11.2, 11.2], "optB88-vdW": [0.16, 0.16, 11.0, 11.1, 11.1], "RPBE": [-0.07, 0.0, 13.0, 13.1, 12.8], "log10_prefactor": 12.5}]}]}, "competing_reactions": {"fastest_steps_of_each_reactant_and_ligand": {"RhH(PF3)4*": [{"step": "RhH(PF3)4* → RhH(PF3)4(g)", "rev-vdW-DF2": [0.58, 0.58, 12.1, 13.0, 13.1], "r²SCAN+rVV10": [0.72, 0.72, 10.6, 11.8, 12.5], "optB88-vdW": [0.78, 0.78, 10.0, 11.2, 12.1], "RPBE": [-0.34, 0.0, 13.0, 13.1, 13.1], "log10_prefactor": 18.1}, {"step": "RhH(PF3)4* → Rh(PF3)4* + H*", "values": "as above"}, {"step": "RhH(PF3)4* + H* → Rh(PF3)4* + H2*", "rev-vdW-DF2": [-0.96, 0.71, 6.5, 7.7, 8.7], "r²SCAN+rVV10": [-1.26, 0.83, 5.2, 6.7, 7.7], "optB88-vdW": [-0.8, 0.67, 6.9, 8.1, 8.9], "RPBE": [0.31, 0.86, 4.8, 6.4, 7.5], "bonds_at_the_saddle": "Rh–H 2.33 Å, H–H 0.96 Å", "log10_prefactor": 14.0}], "Al(CH3)3*": [{"step": "Al(CH3)3* → Al(CH3)2* + CH3*", "values": "as above"}, {"step": "Al(CH3)3* → Al(CH3)3(g)", "rev-vdW-DF2": [1.47, 1.47, 2.9, 5.4, 7.2], "r²SCAN+rVV10": [1.67, 1.67, 0.7, 3.7, 5.7], "optB88-vdW": [1.43, 1.43, 3.3, 5.8, 7.5], "RPBE": [0.42, 0.42, 13.0, 13.1, 13.1], "log10_prefactor": 18.3}], "H2*": [{"step": "H2* → 2 H*", "values": "as above"}, {"step": "H2* → H2(g)", "values": "as above"}], "PF3*": [{"step": "PF3* → PF2* + F*", "rev-vdW-DF2": [-0.2, 0.94, 3.8, 5.5, 6.7], "r²SCAN+rVV10": [-0.13, 1.13, 1.7, 3.8, 5.2], "optB88-vdW": [-0.23, 0.86, 4.6, 6.1, 7.2], "RPBE": [-0.15, 1.02, 2.8, 4.7, 6.0], "bonds_at_the_saddle": "P–F 2.62 Å", "log10_prefactor": 13.7}, {"step": "PF3* → PF3(g)", "values": "as above"}], "CH3*": [{"step": "CH3* → CH2* + H*", "rev-vdW-DF2": [0.26, 0.64, 7.1, 8.1, 8.9], "r²SCAN+rVV10": [0.29, 0.7, 6.5, 7.6, 8.4], "optB88-vdW": [0.32, 0.71, 6.4, 7.5, 8.4], "RPBE": [0.34, 0.7, 6.5, 7.7, 8.5], "bonds_at_the_saddle": "C–H 1.73 Å", "log10_prefactor": 13.8}, {"step": "CH3* → CH3(g)", "rev-vdW-DF2": [1.93, 1.93, -3.2, 0.2, 2.5], "r²SCAN+rVV10": [1.9, 1.9, -2.9, 0.4, 2.7], "optB88-vdW": [1.83, 1.83, -2.2, 1.0, 3.3], "RPBE": [1.36, 1.36, 2.9, 5.2, 6.8], "log10_prefactor": 17.1}]}, "the_precursor_alone": {"about": "One dose and purge of the precursor on the clean face at 400 °C, in rev-vdW-DF2's simulation.", "gases_given_off_less_taken_up_per_nm2": {"RhH(PF3)4(g)": -0.84, "AlF3(g)": 0.56, "H2(g)": 0.35, "HF(g)": 0.14, "PF3(g)": 0.1}, "left_on_each_nm2": {"P*": 3.2, "AlF3*": 2.2, "F*": 0.56, "Rh*": 0.51, "AlF2*": 0.36}, "one_of_its_routes": "4 RhAl(s) + RhH(PF3)4(g) → 5 Rh(s) + 4 AlF3* + 1/2 H2(g) + 4 P*", "steps": [{"step": "RhH(PF3)4(g) → RhH(PF3)4*", "values": "as above"}, {"step": "RhH(PF3)4* → Rh(PF3)4* + H*", "values": "as above"}, {"step": "Rh(PF3)4* → Rh(PF3)3* + PF3*", "values": "as above"}, {"step": "Rh(PF3)3* → Rh(PF3)2* + PF3*", "values": "as above"}, {"step": "Rh(PF3)2* → Rh(PF3)* + PF3*", "values": "as above"}, {"step": "Rh(PF3)* → Rh* + PF3*", "values": "as above"}, {"step": "PF3* → PF2* + F*", "times": "4", "values": "as above"}, {"step": "PF2* → PF* + F*", "times": "4", "rev-vdW-DF2": [0.05, 0.33, 9.8, 10.4, 10.8], "r²SCAN+rVV10": [0.24, 0.4, 9.0, 9.7, 10.3], "optB88-vdW": [-0.12, 0.26, 10.6, 11.0, 11.3], "RPBE": [0.16, 0.41, 8.9, 9.7, 10.2], "bonds_at_the_saddle": "F–P 2.68 Å", "log10_prefactor": 13.3}, {"step": "PF* → F* + P*", "times": "4", "note": "Its top isn't a converged saddle, but is held where a learned potential's was.", "rev-vdW-DF2": [-0.07, 10.2, 10.6, 10.9], "r²SCAN+rVV10": [-0.2, 0.21, 10.2, 10.6, 10.9], "optB88-vdW": [-0.15, 0.26, 9.8, 10.3, 10.6], "RPBE": [-0.15, 0.15, 10.9, 11.2, 11.4], "log10_prefactor": 12.5}, {"step": "2 H* → H2*", "times": "1/2", "values": "as above"}, {"step": "H2* → H2(g)", "times": "1/2", "values": "as above"}, {"step": "Rh* → Rh(s)", "values": "as above"}, {"step": "RhAl(s) → Rh(s) + Al*", "times": "4", "reaction_energy_eV": {"rev-vdW-DF2": 1.54, "r²SCAN+rVV10": 1.76, "optB88-vdW": 1.51, "RPBE": 1.76}}, {"step": "Al* + F* → AlF*", "times": "4", "rev-vdW-DF2": [-1.41, 0.15, 10.7, 11.0, 11.2], "r²SCAN+rVV10": [-1.53, 0.31, 9.0, 9.6, 10.0], "optB88-vdW": [-1.36, 0.13, 10.9, 11.1, 11.3], "RPBE": [-1.56, 0.17, 10.5, 10.8, 11.0], "bonds_at_the_saddle": "Al–F 2.39 Å", "log10_prefactor": 12.3}, {"step": "AlF* + F* → AlF2*", "times": "4", "rev-vdW-DF2": [-0.68, 0.17, 10.5, 10.8, 11.0], "r²SCAN+rVV10": [-0.71, 0.27, 9.4, 9.9, 10.3], "optB88-vdW": [-0.68, 0.15, 10.7, 10.9, 11.1], "RPBE": [-0.6, 0.19, 10.2, 10.6, 10.8], "bonds_at_the_saddle": "Al–F 2.54 Å", "log10_prefactor": 12.3}, {"step": "AlF2* + F* → AlF3*", "times": "4", "rev-vdW-DF2": [-0.57, 0.09, 11.2, 11.4, 11.5], "r²SCAN+rVV10": [-0.64, 0.08, 11.2, 11.4, 11.5], "optB88-vdW": [-0.59, 0.08, 11.3, 11.4, 11.5], "RPBE": [-0.5, 0.12, 10.8, 11.1, 11.2], "bonds_at_the_saddle": "Al–F 3.06 Å", "log10_prefactor": 12.1}]}, "by_thermodynamics": {"about": "Each reactant's most favourable overall reaction by itself or with the film, whatever its rate, among the calculated solids and this network's gases, by rev-vdW-DF2's free energy at 300 °C.", "RhH(PF3)4": {"reaction": "4 RhAl(s) + RhH(PF3)4(g) → 4 AlF3(s) + 2 Rh2P(s) + RhP2(s) + 1/2 H2(g)", "electronic energy, and free energy at 200, 300 and 400 °C with each gas at 1 bar, in eV": {"rev-vdW-DF2": [-17.43, -15.93, -15.61, -15.31], "r²SCAN+rVV10": [-18.99, -17.49, -17.17, -16.87], "optB88-vdW": [-18.78, -17.27, -16.96, -16.65], "RPBE": [-13.22, -11.72, -11.4, -11.1]}, "agreement": "The functionals agree on the sign at 300 °C, where they differ by up to 5.77 eV, or 38% of its mean size."}, "Al(CH3)3": {"reaction": "Al(CH3)3(g) → 1/4 Al4C3(s) + 9/4 CH4(g)", "electronic energy, and free energy at 200, 300 and 400 °C with each gas at 1 bar, in eV": {"rev-vdW-DF2": [-1.58, -1.92, -1.98, -2.05], "r²SCAN+rVV10": [-1.71, -2.04, -2.11, -2.17], "optB88-vdW": [-1.54, -1.87, -1.94, -2.01], "RPBE": [-1.28, -1.62, -1.69, -1.75]}, "agreement": "The functionals agree on the sign at 300 °C, where they differ by up to 0.42 eV, or 22% of its mean size."}, "H2": "none"}, "decomposition_in_the_gas": {"method": "Single points in Gaussian bases in our DFT code, on PBE0-D3(BJ) structures, for the single steps that a search with the learned potential OrbMol-v2 found likeliest. Saddles have transition-state theory's rates, and bonds that break without one a ceiling, from rejoining at every collision. The rates are for 10 Pa of the vapour in 100 Pa of N2, and are forward ones alone, so less is lost where the products rejoin. Surfaces, chains and routes of several steps aren't counted, and can be far faster. Against 5 measured rates of silanes' and aluminium alkyls' eliminations at high pressure, the rates were off by a mean factor of 18.1 in ωB97M-V, 19.8 in PBE0-D3(BJ) and 86.0 in r²SCAN-D4. As free-energy barriers, in ωB97M-V, 8 differences between them of over 0.2 eV (0.68 on average) were 29% off, and 100% had the right sign. So ωB97M-V missed our pass mark (tenfold, with differences under 50% off and 85% right in sign). No transition metal's rate was checked, nor the slowing at low pressure. These rates aren't in the simulation.", "RhH(PF3)4": {"fastest_at_400_°C": "RhH(PF3)4 → RhH(PF3)3 + PF3", "log10 of a ceiling on the calculated channels' forward rate per second at 200, 300 and 400 °C": {"ωB97M-V": [5.9, 6.6, 6.8], "PBE0-D3(BJ)": [5.0, 6.5, 6.7], "r²SCAN-D4": [4.2, 6.3, 6.7], "ωB97M(2)": [4.5, 6.4, 6.7], "CCSD(T)": [5.4, 6.5, 6.7]}}, "Al(CH3)3": {"fastest_at_400_°C": "Al(CH3)3 → Al(CH3)2 + CH3", "log10 of a ceiling on the calculated channels' forward rate per second at 200, 300 and 400 °C": {"ωB97M-V": [-21.6, -14.8, -9.9], "PBE0-D3(BJ)": [-18.9, -12.6, -8.1], "r²SCAN-D4": [-17.6, -11.4, -7.1], "ωB97M(2)": [-21.1, -14.3, -9.6], "CCSD(T)": [-20.3, -13.7, -9.0]}}, "H2": {"fastest_at_400_°C": "H2 → 2 H", "log10 of a ceiling on the calculated channels' forward rate per second at 200, 300 and 400 °C": {"ωB97M-V": [-39.8, -31.6, -25.8], "PBE0-D3(BJ)": [-38.0, -30.1, -24.5], "r²SCAN-D4": [-39.4, -31.3, -25.6], "ωB97M(2)": [-39.8, -31.6, -25.8], "CCSD(T)": [-40.2, -31.9, -26.1]}}}}, "simulated_growth": {"about": "Simulated every 25 °C. Growth is the metal's atoms a nm² in the last cycle, and counts from 0.15. It's unlimited, as in chemical vapour deposition, if it's over 30 or if a dose of the precursor by itself still deposits over a quarter as much after 200 to 1,900 s of it, on the shared steps, which lack any traps or routes that this cycle's add. That deposit may then still be changing, by tenfold or more. What one reactant deposits otherwise is named at about that share, and etching is a net loss of the metal. Such rates assume an endless supply of gas. Self-limited growth needn't be saturated, since the cycle may clear the residues that stop a reactant by itself. A window is where growth is self-limited, the metal's share of the deposit is within 9 at.% of the film's, the precursor doesn't go on depositing with its residues, and no foreign solid is named. One is named only if it's favoured at the end of every dose (in unlimited growth, of the precursor's), among the elements and the incomplete set of compounds, nearly all binary, that were calculated. The face also has to hold over one atom a nm² of each of its foreign elements, even if only in whole ligands, so a solid may be favoured within a window too. Of several, the one that gains most for each of its atoms is named, though another may be more stable. All four functionals put every checked deposition from a halide, a carbonyl or RuO4 too far uphill, by about half of its enthalpy's mean size, so a lack of growth, or etching, may be false even where they agree.", "doubt": "Any metal from the precursor by itself grows at this compound face's rates, though it would soon cover the face, so such growth may be false. AlF or AlF3 leaves as fast as its vapour pressure in the model allows at 375 °C in rev-vdW-DF2; 425 to 450 °C in r²SCAN+rVV10; 275 and 425 °C in optB88-vdW. That rate is an upper bound, and the pressure can be several powers of ten off, so any etching, onset or end of growth there is unsure.", "rev-vdW-DF2": {"outcomes": {"50 to 125 °C": "no growth of RhAl, with solid Rh2P favoured", "150 to 250 °C": "no growth of RhAl, with solid AlP favoured", "275 to 300 °C": "no growth of RhAl, with solid AlP favoured; the co-reactant by itself, from the clean face, goes on depositing its own metal", "325 °C": "the cycles deposit an excess of the co-reactant's metal, with solid AlP favoured; the co-reactant by itself, from the clean face, goes on depositing its own metal", "350 to 425 °C": "the cycles deposit an excess of the co-reactant's metal, with solid C favoured; the co-reactant by itself, from the clean face, goes on depositing its own metal", "450 to 475 °C": "the cycles deposit an excess of the co-reactant's metal, with solid AlP favoured; the co-reactant by itself, from the clean face, goes on depositing its own metal", "500 to 525 °C": "the cycles deposit an excess of the co-reactant's metal, with solid AlP favoured", "550 to 575 °C": "the cycles deposit an excess of the co-reactant's metal, with solid AlP favoured; the co-reactant by itself, from the clean face, goes on depositing its own metal", "600 to 650 °C": "growth, off the film's composition, with solid AlP favoured; the co-reactant by itself, from the clean face, goes on depositing its own metal"}, "°C": [100, 150, 200, 250, 300, 350, 400], "Rh in a cycle": [0, 0, 0, 0.0082, 0.014, 0.023, 0.035], "Al in a cycle": [0, 0, 0.12, 0.24, 0.83, 3.6, 12], "Rh from the precursor alone": [0, 0, 0.013, 0.029, 0.03, 0.028, 0.028], "atoms from Al(CH3)3 alone, in one dose after a long exposure of the clean face": [0, 0, 0, 0.086, 0.56, 3.0, 13], "still_changing_in_the_last_cycle": "175 to 225 and 300 °C", "at_300_°C_where_the_cycles_give_no_growth": {"left_on_each_nm2": {"Al*": 16, "P*": 7.9, "AlF*": 3.1, "Al(CH3)*": 3.0}, "most_limiting_step": "RhH(PF3)4* → Rh(PF3)4* + H*, in the dose and purge of RhH(PF3)4. Its barrier on the bare face is 0.23 eV. Made ten times faster both ways, it raises the growth a few cycles later from 0.014 to 0.11, the most of 34 tried that pile up no residue. Over the last 20 of 200 more cycles the mean growth is 0.11 with that haste, and 0.014 without."}}, "r²SCAN+rVV10": {"outcomes": {"50 to 175 °C": "no growth of RhAl, with solid Rh2P favoured", "200 °C": "unlimited growth, off the film's composition, with solid C favoured", "225 °C": "unlimited growth, with solid C favoured", "250 to 275 °C": "unlimited growth, off the film's composition, with solid C favoured", "300 to 375 °C": "unlimited growth, with solid AlF3 favoured; the co-reactant by itself, from the clean face, goes on depositing its own metal", "400 to 425 °C": "unlimited growth, with solid AlP favoured; the co-reactant by itself, from the clean face, goes on depositing its own metal", "450 °C": "unlimited growth, off the film's composition, with solid AlP favoured; the co-reactant by itself, from the clean face, goes on depositing its own metal", "475 to 550 °C": "unlimited growth, off the film's composition, with solid AlP favoured; the co-reactant by itself, from the clean face, goes on depositing its own metal; the precursor by itself deposits more if its residues can form Rh2P", "575 °C": "growth, off the film's composition, with solid AlP favoured; the co-reactant by itself, from the clean face, goes on depositing its own metal; the precursor by itself deposits more if its residues can form Rh2P", "600 to 650 °C": "the cycles deposit an excess of the co-reactant's metal, off the film's composition, with solid AlP favoured; the co-reactant by itself, from the clean face, goes on depositing its own metal; the precursor by itself deposits more if its residues can form Rh2P"}, "°C": [100, 150, 200, 250, 300, 350, 400], "Rh in a cycle": [0.1, 0.13, 0.16, 0.2, 0.24, 0.29, 0.35], "Al in a cycle": [0, 0, 0.015, 0.53, 0.24, 0.29, 0.36], "Rh from the precursor alone": [0.1, 0.12, 0.18, 0.27, 0.36, 0.33, 0.33], "atoms from Al(CH3)3 alone, in one dose after a long exposure of the clean face": [0, 0, 0, 0.025, 0.18, 1.3, 5.9], "still_changing_in_the_last_cycle": "300 °C", "at_175_°C_where_the_cycles_give_no_growth": {"left_on_each_nm2": {"P*": 8.0, "Al(CH3)*": 6.8, "AlF*": 1.3, "H*": 0.094}, "most_limiting_step": "RhH(PF3)4* → Rh(PF3)4* + H*, in the dose and purge of RhH(PF3)4. Its barrier on the bare face is 0.07 eV. Made ten times faster both ways, it raises the growth a few cycles later from 0.14 to 0.45, the most of 11 tried that pile up no residue. Over the last 20 of 200 more cycles the mean growth is 0.45 with that haste, and 0.14 without."}}, "optB88-vdW": {"outcomes": {"50 to 100 °C": "no growth of RhAl, with solid Rh2P favoured", "125 to 350 °C": "no growth of RhAl, with solid AlP favoured", "375 to 400 °C": "the cycles deposit an excess of the co-reactant's metal, with solid AlP favoured", "425 to 500 °C": "the cycles deposit an excess of the co-reactant's metal, with solid C favoured", "525 °C": "self-limited growth, off the film's composition, with solid AlP favoured", "550 to 650 °C": "growth, off the film's composition, with solid AlP favoured; the co-reactant by itself, from the clean face, goes on depositing its own metal"}, "°C": [100, 150, 200, 250, 300, 350, 400], "Rh in a cycle": [0, 0, 0, 0.0077, 0.017, 0.027, 0.044], "Al in a cycle": [0, 0.024, 0.018, 0.06, 0.24, 0.74, 1.4], "Rh from the precursor alone": [0, 0, 0.0078, 0.019, 0.035, 0.054, 0.03], "still_changing_in_the_last_cycle": "150 and 225 to 300 °C", "at_350_°C_where_the_cycles_give_no_growth": {"left_on_each_nm2": {"Al*": 16, "P*": 7.9, "Al(CH3)*": 4.5, "AlH*": 0.59}, "most_limiting_step": "RhH(PF3)4* → Rh(PF3)4* + H*, in the dose and purge of RhH(PF3)4. Its barrier on the bare face is 0.27 eV. Made ten times faster both ways, it raises the growth a few cycles later from 0.027 to 0.14, the most of 35 tried that pile up no residue. Over the last 20 of 200 more cycles the mean growth is 0.14 with that haste, and 0.027 without."}}, "RPBE": {"outcomes": {"50 to 200 °C": "no growth of RhAl", "225 to 350 °C": "no growth of RhAl, with solid C favoured", "375 to 525 °C": "the cycles deposit an excess of the co-reactant's metal, with solid C favoured", "550 °C": "the cycles deposit an excess of the co-reactant's metal", "575 to 650 °C": "the cycles deposit an excess of the co-reactant's metal; the co-reactant by itself, from the clean face, goes on depositing its own metal"}, "°C": [100, 150, 200, 250, 300, 350, 400], "Rh in a cycle": [0, 0, 0, 0, 0, 0, 0], "Al in a cycle": [0, 0, 0, 0, 0.12, 0.77, 3.2], "Rh from the precursor alone": [0, 0, 0, 0, 0, 0, 0], "still_changing_in_the_last_cycle": "300 °C", "at_350_°C_where_the_cycles_give_no_growth": {"left_on_each_nm2": {"Al*": 16, "Al(CH3)*": 5.2}}}, "rev-vdW-DF2, if every adsorbate crowds every other": {"50 to 250 °C": "no growth of RhAl", "275 to 400 °C": "no growth of RhAl, with solid C favoured", "425 to 475 °C": "no growth of RhAl", "500 to 550 °C": "no growth of RhAl; the co-reactant by itself, from the clean face, goes on depositing its own metal", "575 °C": "no growth of RhAl", "600 to 650 °C": "the cycles deposit an excess of the co-reactant's metal"}}, "one_simulated_cycle": {"about": "Cycle 33 of rev-vdW-DF2's simulation at 400 °C, on each nm². Only the largest amounts are given.", "doses": [{"dose": "RhH(PF3)4", "gases_given_off_less_taken_up": {"H2(g)": 0.14, "PF3(g)": 0.099, "RhH(PF3)4(g)": -0.035}, "left_after_its_purge": {"Al*": 16, "P*": 8.0, "Al(CH3)*": 2.4, "AlH*": 0.7, "AlF*": 0.13}, "change_in_solids": {}}, {"dose": "Al(CH3)3", "gases_given_off_less_taken_up": {"H2(g)": 33, "C2H2(g)": 15, "Al(CH3)3(g)": -12, "AlF(g)": 0.12, "CH3(g)": 0.031, "CH4(g)": 0.022}, "left_after_its_purge": {"Al*": 16, "P*": 8.0, "Al(CH3)*": 5.9, "C2*": 0.91}, "change_in_solids": {"Al(s)": 8.8}}, {"dose": "H2", "gases_given_off_less_taken_up": {"CH4(g)": 3.5, "H2(g)": -3.4, "C2H2(g)": 0.76, "C2H4(g)": 0.15, "PH3(g)": 0.039}, "left_after_its_purge": {"Al*": 16, "P*": 7.9, "Al(CH3)*": 2.4, "AlH*": 0.94}, "change_in_solids": {"Al(s)": 2.6}}]}, "simulated_window_up_to_400_°C": {"rev-vdW-DF2": "none", "r²SCAN+rVV10": "none", "optB88-vdW": "none", "RPBE": "none", "agreement": "No functional has one.", "rev-vdW-DF2, if every adsorbate crowds every other": "none"}}